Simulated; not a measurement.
{"formula": "Sc2Fe5AlB2", "space_group": "P4/mbm", "property": "orbital make-up of the electronic states", "method": {"name": "r²SCAN, with Löwdin's projections of the states", "program": "our DFT code", "known_error": "In our tests on 61 crystals, our DFT code and VASP agreed within 0.05 eV on a centre and 1 point on a share nine times in ten, but another choice of orbitals often changes a share by 10 to 60% of itself, and typically moves a centre by 0.1 eV, or by 0.3 for an early metal's d and 0.7 for a metal's p."}, "notes": ["Our DFT code projects the states on free atoms' orbitals, made orthogonal by Löwdin's method, and our own script averages over energy, so counts and shares are approximate.", "A shell's centre is the mean energy of the middle 80% of its filled states, over all its element's atoms, and its marks are the means around their 10% and 90% points. Its count includes its share of the bonds, so a formally empty shell has one too.", "Energies are from the Fermi level, and states are counted down to −12 eV, or −17 for Sc 3d, Al 3p and B 2p. A shell may have gaps between its marks, so its centre is a mean and needn't be a level. Weight in a distant band can pull a mark far out, and the centre too.", "Densities of states are of both spins, and are converged to about 5%, except beside narrow peaks and in dips. Those at the Fermi level are averaged over about 0.1 eV, so beside a steep edge they take in its tail.", "The rest of the states lies in shells that aren't named, such as most elements' outer s, or in no orbital, as between the atoms. Most metals' empty p shells aren't projected on, so their neighbours' counts and shares take in part of that weight.", "The d shell of Sc is wide enough to take in part of the neighbours' states, so its weight in the filled states and at the Fermi level can be too high.", "The remaining notes are on the crystal's structure and ground state.", "r²SCAN puts the magnetic metals Cr, Fe and Co too low in energy beside many of their compounds, so one that has been made can seem unstable, most of all where that element is among its competing phases.", "r²SCAN can give a metal moments that are too large, or that the real one lacks, and can choose the wrong order."], "values": {"filled_shells": {"Sc 3d": {"electrons_per_atom": 2.0, "centre_eV": -2.27, "lower_mark_eV": -5.8, "upper_mark_eV": -0.5}, "Fe 3d": {"electrons_per_atom": 6.8, "centre_eV": -2.51, "lower_mark_eV": -4.5, "upper_mark_eV": -0.7}, "Al 3p": {"electrons_per_atom": 2.6, "centre_eV": -3.19, "lower_mark_eV": -6.4, "upper_mark_eV": -1.0}, "B 2p": {"electrons_per_atom": 2.8, "centre_eV": -3.92, "lower_mark_eV": -6.1, "upper_mark_eV": -1.5}}, "states_at_the_fermi_level_per_eV_per_atom": 0.48, "mean_states_per_eV_per_atom_in_ranges_from_the_fermi_level": {"−1.5 to 0 eV": 0.72, "−0.3 to 0 eV": 0.57, "0 to 0.3 eV": 0.56, "0 to 1.5 eV": 0.72}, "shares_at_the_fermi_level_percent": {"Fe 3d": 74, "Sc 3d": 8, "B 2p": 6, "Al 3p": 4, "the rest": 8}, "states_at_the_fermi_level_per_eV_per_atom_of_its_element": {"Sc 3d": 0.19, "Fe 3d": 0.71, "Al 3p": 0.21, "B 2p": 0.14}}, "structure": {"cell": {"a": 8.687, "c": 3.163}, "sites": [["Sc", "4g", 0.1787, 0.6787, 0], ["Fe", "2c", 0, 0.5, 0.5], ["Fe", "8j", 0.0663, 0.2262, 0.5], ["Al", "2a", 0, 0, 0], ["B", "4g", 0.381, 0.881, 0]], "relaxed_in": "r²SCAN", "starting_structure": "a calculated one from the Alexandria database"}, "ground_state": {"method": "r²SCAN", "program": "our DFT code", "energy_above_hull_meV_per_atom": 159, "magnetic_order": "ferromagnetic"}, "notes_on_the_results": {"notes": ["Within 1.5 eV of the Fermi level the density of states, per eV and atom and averaged over about 0.1 eV, is highest (0.94) at +0.45 eV. Within 1.5 eV of the Fermi level it is lowest (0.48) at the Fermi level."]}, "run_times": {"this_property": ["Our DFT code, r²SCAN single point with density of states (20 atoms, 176 k-points, 1,344-point k-mesh for the density of states, spin-polarised): 1.8 min on 16 vCPUs (Intel Xeon)."]}}